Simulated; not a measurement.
{"formula": "RhPd3Sb2", "space_group": "Ibam", "property": "relaxed structure and formation energy", "method": {"name": "r²SCAN", "program": "dft", "known_error": "On compounds other than oxides and halides in our tests, it missed measured formation enthalpies by 0.06 eV per atom and volumes by 1.6% on average. Its competing phases and elements may have used any of our builds. Put on one zero, their energies agreed within 0.13 meV per atom in nine of ten, but about one magnetic run in fifty ended in another state."}, "notes": ["A learned potential took the relaxation's first steps, and DFT finished it. No distortion of lower symmetry was looked for, except any that an order of spins or orbitals brings, so the crystal may be unstable against one.", "The values with spin–orbit coupling rest on a further run, with no atom moved. All the others leave it out.", "The hull is built from a list of measured and predicted phases of these elements, in the same method. Most of those were relaxed by a learned potential and then loosely by DFT, which in a few left the potential's cell as it was.", "In our tests the cohesive energies of 22 transition metals missed by 0.4 eV per atom on average, and a compound carries its elements' errors in proportion.", "The states at the Fermi level are averaged over about 0.1 eV.", "A label such as Pd1 counts that element's sites, in the structure's order.", "The formation energy is relative to fcc Rh, fcc Pd (ferromagnetic in r²SCAN, unlike the real metal; the moments lower that metal by about 10 meV per Pd atom) and rhombohedral Sb.", "Our list of phases has no other structure of this formula, so none was compared."], "values": {"formation_energy_eV_per_atom": -0.427, "energy_above_hull_meV_per_atom": 38, "cohesive_energy_eV_per_atom": 4.23, "band_gap_eV": 0.0, "states_at_fermi_level_per_eV_per_atom": 0.43, "unenhanced_sommerfeld_coefficient_mJ_per_K2_per_mol_of_atoms": 1.02, "density_g_per_cm3": 10.38, "volume_Å3_per_atom": 17.76, "magnetic_order": "none", "formation_energy_with_spin_orbit_eV_per_atom": -0.419, "band_gap_with_spin_orbit_eV": 0.0, "states_at_fermi_level_with_spin_orbit_per_eV_per_atom": 0.43, "dimensions_of_bonding": 3, "is_polar": false, "nearest_neighbours_Å": {"Pd–Sb": 2.61, "Rh–Sb": 2.62}, "neighbours": {"Rh": "4 Sb at 2.62 Å, 6 Pd (2 at 2.86 and 4 at 2.98 Å) and 2 Rh at 2.87 Å [cuboctahedron]", "Pd1": "4 Sb at 2.70 Å, 2 Rh at 2.86 Å and 6 Pd (2 at 2.87 and 4 at 2.93 Å) [cuboctahedron]", "Pd2": "5 Sb at 2.61 to 2.92 Å, 2 Pd at 2.93 Å and 2 Rh at 2.98 Å", "Sb": "7 Pd at 2.61 to 2.92 Å and 2 Rh at 2.62 Å"}, "shortest_distances_of_other_pairs_Å": {"Sb–Sb": 3.95}, "lowest_mixture_of_other_formulas": [{"formula": "Pd8Sb3", "space_group": "R-3c", "share_of_atoms": 0.688, "formation_energy_eV_per_atom": -0.45, "structure_is_from": "the Materials Project"}, {"formula": "RhSb", "space_group": "Pnma", "share_of_atoms": 0.208, "formation_energy_eV_per_atom": -0.524, "structure_is_from": "the Materials Project"}, {"formula": "Rh3Sb2", "space_group": "Cmcm", "share_of_atoms": 0.104, "formation_energy_eV_per_atom": -0.449, "structure_is_from": "our own calculations"}], "energy_above_that_mixture_meV_per_atom": 38}, "structure": {"cell": {"a": 5.715, "b": 12.992, "c": 5.74}, "sites": [["Rh", "4a", 0, 0, 0.25], ["Pd", "4b", 0.5, 0, 0.25], ["Pd", "8j", 0.2421, 0.3342, 0], ["Sb", "8j", 0.237, 0.1331, 0]], "relaxed_in": "r²SCAN", "before_relaxation": {"source": "a calculated one from the Alexandria database", "space_group": "Ibam", "cell": {"a": 5.746, "b": 13.1, "c": 5.776}, "sites": [["Rh", "4a", 0, 0, 0.25], ["Pd", "4b", 0.5, 0, 0.25], ["Pd", "8j", 0.2408, 0.3345, 0], ["Sb", "8j", 0.2369, 0.134, 0]]}}, "notes_on_the_results": {"notes": ["No lower state came from starting with parallel or opposed spins."]}, "run_times": {"relaxation_and_ground_state": ["The learned potential PET-MAD, first guess at the structure, which DFT may not use (12 atoms): 13 s on 4 vCPUs (AMD EPYC).", "r²SCAN single point, 7 runs (12 atoms): from 11 s (144 k-points, light settings) to 33 s (144 k-points, spin-polarised, light settings) on 4 vCPUs (AMD EPYC), summing to 2.4 min.", "r²SCAN single point, 5 runs: from 11 s (12 atoms, 432 k-points) to 33 s (24 atoms, 108 k-points, spin-polarised, light settings) on 16 vCPUs, summing to 2.1 min.", "r²SCAN relaxation, 2 runs (12 atoms): 13 s (200 k-points, 6 steps) and 35 s (432 k-points, 4 steps) on 16 vCPUs.", "r²SCAN single point with band energies (12 atoms, 200 k-points, bands at 184 k-points): 15 s on 16 vCPUs (AMD EPYC).", "r²SCAN single point with density of states (12 atoms, 75 k-points, 600-point k-mesh for the density of states): 14 s on 16 vCPUs (AMD EPYC).", "r²SCAN+SOC single point with density of states (12 atoms, 75 k-points, 600-point k-mesh for the density of states): 34 s on 16 vCPUs (AMD EPYC).", "Together these used 73 vCPU-minutes."]}}